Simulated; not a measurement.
{"formula": "Zr3RhAu2Zn3", "space_group": "P-62m", "property": "electric field gradients and quadrupole couplings", "method": {"name": "r²SCAN", "program": "dft", "known_error": "These runs use's own PAW data, which differ from the ground state's."}, "notes": ["The gradients are for atoms at rest. Vzz is the tensor's principal value of largest size. A coupling is the size of eQVzz/h, for the isotope's tabulated quadrupole moment Q (Stone, IAEA, INDC(NDS)-0833, 2021).", "Spin–orbit coupling is left out, which can move the gradients at and beside Au. In our tests it moved some heavy elements' by next to nothing, and Bi's in Bi₂Se₃ by over half."], "caution": "Some of these results are doubtful; see the notes after them.", "values": {"sites": {"Zr": {"Vzz_1e21_V_per_m2": -1.04, "asymmetry": 0.47, "isotope": "91Zr", "quadrupole_coupling_size_MHz": 4.43, "highest_NQR_line_MHz": 1.28}, "Rh": {"Vzz_1e21_V_per_m2": 9.57, "asymmetry": 0.0}, "Au": {"Vzz_1e21_V_per_m2": 31.2, "asymmetry": 0.0, "Vzz_axis": "along c", "isotope": "197Au", "quadrupole_coupling_size_MHz": 413, "highest_NQR_line_MHz": 206}, "Zn": {"Vzz_1e21_V_per_m2": 1.8, "asymmetry": 0.5, "isotope": "67Zn", "quadrupole_coupling_size_MHz": 5.3, "highest_NQR_line_MHz": 1.52}}}, "structure": {"cell": {"a": 7.508, "c": 3.223}, "sites": [["Zr", "3f", 0.3661, 0, 0], ["Rh", "1a", 0, 0, 0], ["Au", "2d", "1/3", "2/3", 0.5], ["Zn", "3g", 0.7154, 0, 0.5]], "relaxed_in": "r²SCAN", "starting_structure": "a calculated one from the Open Quantum Materials Database"}, "ground_state": {"method": "r²SCAN", "program": "dft", "energy_above_hull_meV_per_atom": 47, "magnetic_order": "none"}, "notes_on_the_results": {"notes": ["By Löwdin's projections in the DFT code, Au's d orbitals hold 9.54 electrons, and dxy + dx²−y² − (dxz + dyz)/2 − dz² is −0.03, with z along the axis of Vzz. These counts move charge from anions to cations, so they compare only between sites with like neighbours, and to about 0.03 electron. A positive imbalance makes Vzz more positive, but uneven p orbitals, which aren't counted, often outweigh it.", "The gradient at Au is less sure than the known error says. Those of linear gold(I) were 11 to 38% too small, and those of square-planar gold(III) up to 1.9 mm/s off, most of all where the measured one is near zero.", "At Zr, Rh and Zn, a coarser mesh of k-points may change the gradient by up to a quarter, or by 0.04 × 10²¹ V/m² where it is small."]}, "run_times": {"this_property": ["r²SCAN single point with electric field gradients (9 atoms, 3,025 k-points): 2.6 min on 4 vCPUs (Intel Xeon).", "r²SCAN single point with electric field gradients on a coarser k-mesh as a check (9 atoms, 1,620 k-points): 1.7 min on 4 vCPUs (Intel Xeon).", "r²SCAN single point (9 atoms, 735 k-points): 31 s on 4 vCPUs (AMD EPYC).", "Together these used 19 vCPU-minutes."]}}